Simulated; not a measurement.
{"formula": "ZnGa2O4", "space_group": "Imma", "property": "point defect", "of": {"defect": "O vacancy", "site": ["O", "8h", 0, 0.005, 0.2354]}, "method": {"name": "HSE06 supercell at one k-point, with the atoms held where r²SCAN left them after a search in PBEsol, and corrected for its size", "program": "VASP 6.6.1, with our DFT code for the band gap and the permittivities, and pydefect 0.10.1 for the correction", "known_error": "Seven anion vacancies' levels were 0.5 eV from measured ones on average."}, "notes": ["The remaining notes are on the crystal's structure and ground state.", "The gap of an oxide of Zn, Cd, In or tetravalent Sn in r²SCAN is often half the real one."], "caution": "Some of these results are doubtful; see the notes after them.", "values": {"host_band_gap_eV": 3.36, "stable_charges": [2, 0], "further_charges_may_be_stable": true, "transition_levels": [{"charges": "+2/0", "above_valence_band_eV": 2.21, "below_conduction_band_eV": 1.16}]}, "structure": {"cell": {"a": 5.811, "b": 5.934, "c": 8.328}, "sites": [["Zn", "4c", 0.25, 0.25, 0.25], ["Ga", "4a", 0, 0, 0], ["Ga", "4e", 0, 0.25, 0.6347], ["O", "8h", 0, 0.005, 0.2354], ["O", "8i", 0.2352, 0.25, 0.9979]], "relaxed_in": "r²SCAN", "starting_structure": "a guess, made by putting other elements into another crystal's structure, and relaxing or resizing it with learned potentials"}, "ground_state": {"method": "r²SCAN", "program": "our DFT code", "energy_above_hull_meV_per_atom": 57, "magnetic_order": "none"}, "notes_on_the_results": {"notes": ["Charges from +2 to 0 were calculated, in a supercell of 84 atoms whose images lie 10.2 Å apart. There, at one mean-value k-point, away from Γ, VASP relaxed eight defect structures with PBEsol, and then, with r²SCAN, the best at each charge that the defect held. A relaxation stops, often at its first step in the second functional, once it is predicted to gain under 4 meV more in the first or 8 meV in the second, and that gain is counted. One that runs out of steps may have up to 50 meV left. The size correction (after Kumagai and Oba) uses a static permittivity of 10.8 to 11.9 by axis. Of two sites it is on the one that is lowest at a charge of +2, by 0.26 eV in PBEsol. Its other charges were started only there, and on another site its levels may differ.", "VASP then ran HSE06 on three of the defect's structures and on the perfect cell, with the atoms held. Those are the states that were stable in r²SCAN or might become so, and the hybrid hasn't tested any other charge. The valence-band top is the perfect cell's highest level, moved by r²SCAN's step from its k-point to the true top, and the gap of 3.4 eV is HSE06's by our DFT code.", "As the Fermi level rises through the gap, the defect's charge goes from +2 to 0. (+2/0) lies 2.21 eV above the valence-band top and 1.16 eV below the conduction-band bottom. It takes more than one electron at once, but there the charge +1 lies 0.01 eV higher, so near that a negative U isn't shown. No negative state was found to be stable in the gap.", "Counting from the valence-band top, the study from r²SCAN's energies, in the same gap, has (+2/+1) at 2.10 eV; (+1/0) at 2.20 eV.", "At a charge of +2, its 2 nearest Ga (at first 1.86 to 1.96 Å away) move by 0.3 to 0.5 Å outwards, and its 2 nearest Zn (at first 2.06 Å away) move about 0.1 Å outwards. At a charge of 0, its 2 nearest Ga (at first 1.86 to 1.96 Å away) move by up to 0.3 Å inwards, and its 2 nearest Zn (at first 2.06 Å away) move about 0.1 Å inwards.", "No run was made at a negative charge, since the search stops where PBEsol shows no level of the defect's own for more electrons, so such a state isn't ruled out.", "HSE06 often makes so wide a gap too narrow, by a few tenths of an eV or, in the widest, by over 2 eV, so levels may lie further from one edge or both than is given, and one just inside the true gap may be missed.", "The remaining notes are on the crystal's structure and ground state.", "The crystal lies 57 meV per atom above another structure of this formula, one from the Materials Project in space group Fd-3m."]}, "run_times": {"this_property": ["Our DFT code, r²SCAN single point (14 atoms, 4×4×4 k-mesh): 8 s on 4 vCPUs (AMD EPYC).", "Our DFT code, HSE06 single point (14 atoms, 4×4×4 k-mesh): 16 s on 16 vCPUs (AMD EPYC).", "Our DFT code, r²SCAN single point with band energies (14 atoms, 5×5×5 k-mesh, bands at 4 k-points): 12 s on 4 vCPUs (AMD EPYC).", "Our DFT code, r²SCAN DFPT Γ-point phonons, permittivity and Born charges with their ground state (14 atoms, 5×5×5 k-mesh, further k-points of its own for the field's response): 43 s on 16 vCPUs (AMD EPYC).", "pydefect, finite-size charge corrections, 9 runs: 2 to 3 s each on 4 vCPUs, summing to 23 s.", "Its runs, timed or not, include those on the perfect crystal, and the semilocal search for the defect's structures."]}}